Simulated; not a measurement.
{"formula": "Ba2CaMoO6", "space_group": "C2/m", "property": "band gap", "method": {"name": "HSE06, without phonons or spin–orbit coupling, but for the values that name the coupling", "program": "dft", "known_error": "In our tests on 25 oxides of early transition metals to which it gave 2 to 4 eV, HSE06 missed the measured gap, mostly an edge of absorption, by 0.4 eV on average, and was usually too wide."}, "notes": ["Coordinates of k are in the reciprocal axes of the conventional cell."], "values": {"band_gap_eV": 3.54, "gap_type": "indirect, but nearly direct", "valence_top_at": "zone-boundary point k = (0.5, 0.5, −0.5)", "conduction_bottom_at": "zone-boundary point k = (1, 0, 0)", "least_direct_gap_eV": 3.55, "least_direct_gap_at": "zone-boundary point k = (1, 0, 0)", "band_gap_with_spin_orbit_eV": 3.53}, "structure": {"cell": {"a": 10.265, "b": 5.923, "c": 5.954, "beta": 125.35}, "sites": [["Ba", "4i", 0.2498, 0, 0.7487], ["Ca", "2a", 0, 0, 0], ["Mo", "2d", 0, 0.5, 0.5], ["O", "4i", 0.2721, 0, 0.2339], ["O", "8j", 0.0197, 0.2708, 0.2925]], "relaxed_in": "r²SCAN", "starting_structure": "a calculated one from the Open Quantum Materials Database"}, "ground_state": {"method": "r²SCAN", "program": "dft", "energy_above_hull_meV_per_atom": 0, "band_gap_eV": 2.58, "magnetic_order": "none"}, "notes_on_the_results": {"notes": ["The gap with spin–orbit coupling is HSE06's, less the 0.01 eV that the coupling takes from the gap in r²SCAN on this structure.", "The remaining notes are on the crystal's structure and ground state.", "The crystal's relaxation began in space group P2_1/c with 20 atoms in the primitive cell, and ended within 0.03 Å of the higher symmetry of space group C2/m."]}, "run_times": {"this_property": ["HSE06 single point with band energies (10 atoms, 4×4×4 k-mesh, bands at 1 k-point): 20 s on 16 vCPUs (Intel Xeon).", "r²SCAN+SOC single point with band energies (10 atoms, 4×4×4 k-mesh, with a search for the band edges over many further k-points): 18 s on 16 vCPUs (Intel Xeon).", "Together these used 10 vCPU-minutes.", "Of these, the runs added for a study of the band edges with spin–orbit coupling (methods run: r²SCAN+SOC) used 4.8 vCPU-minutes.", "A calculation may also rest on runs that weren't added for it."]}}